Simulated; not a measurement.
{"formula": "Pd8GaSn2", "space_group": "Immm", "property": "optical response and colour of a metal", "method": {"name": "r²SCAN", "program": "dft", "known_error": "In our tests on 21 metals, its reflectance near 633 nm missed the measured one by 4 percentage points in the median, but by 19 to 28 in copper, TiN and AuAl₂, and in an earlier test by 38 in VN."}, "notes": ["The spectrum is that of independent particles, without local fields or spin–orbit coupling. The free electrons' damping isn't calculated, but taken as 0.1 eV. The transitions between bands are smeared by 0.1 eV, and their lifetimes, which would smooth peaks and dips, are left out.", "A reflectance is a flat surface's at normal incidence, and the colour is that of its mirror reflection in daylight. They and ε are means over polarisations. The film is free-standing and has that mean ε, and the sunlight is AM1.5G. The sphere is far smaller than the wavelength, and a value for a range is a mean over photon energy.", "The lowest plasmon is taken as the first energy at which ε₁ rises through zero with an ε₂ under 2, or under 5 if that zero is sharp."], "structure": {"cell": {"a": 4.528, "b": 5.835, "c": 13.501}, "sites": [["Pd", "4g", 0, 0.2505, 0], ["Pd", "4i", 0, 0, 0.1767], ["Pd", "8l", 0, 0.2433, 0.3555], ["Ga", "2b", 0, 0.5, 0.5], ["Sn", "4j", 0.5, 0, 0.3226]], "relaxed_in": "r²SCAN", "starting_structure": "a calculated one from the Alexandria database"}, "values": {"unscreened_plasma_energy_of_free_electrons_eV": 5.53, "least_unscreened_plasma_energy_over_polarisations_eV": 4.81, "polarisation_of_plasmon_and_onset": "along a", "lowest_plasmon_eV": null, "interband_onset_eV": null, "reflectance_percent": {"450 nm": 50, "550 nm": 57, "633 nm": 61, "650 nm": 62}, "permittivity_at_633_nm": {"ε1": -7.5, "ε2": 15}, "interband_ε2": {"0.5 eV": 73, "0.75 eV": 35, "1 eV": 24, "1.25 eV": 20, "1.5 eV": 18, "2 eV": 14, "3 eV": 9.2, "5 eV": 5.9}, "plasmonic_quality_−ε1/ε2_at_633_nm": 0.49, "colour_CIELAB": {"L*": 80, "a*": 1, "b*": 6, "C*": 6}, "sunlight_absorbed_by_an_opaque_piece_percent": 35, "daylight_through_a_10_nm_film_percent": 32, "width_of_hyperbolic_range_eV": 0.0, "absorption_of_a_small_sphere_in_water_um2_per_um3": {"400 to 700 nm": 23, "700 to 1350 nm": 5.4}, "mean_interband_ε2_from_800_to_2500_nm": 29}, "ground_state": {"method": "r²SCAN", "program": "dft", "energy_above_hull_meV_per_atom": 70, "magnetic_order": "none"}, "notes_on_the_results": {"notes": ["The free electrons' plasma energy is 5.53 eV (5.9 along a, 4.8 along b and 5.8 along c). The plasmon is given for light polarised along a, where the crystal conducts best. That polarisation's ε₁ first rises through zero at 4.19 eV, but with an ε₂ of 6.1 that is too damped to count as a plasmon. That polarisation has no plasmon up to 24 eV.", "For light polarised along a, the ε₂ of the transitions between bands is already over 1 at 0.3 eV, the lowest energy that is looked at, so no onset is given.", "At 633 nm, depending on the polarisation, it reflects 63% along a, 64% along b and 56% along c, a contrast of 8 points.", "The absorption of a small sphere of it in water has no strong, clear peak between 0.5 and 5 eV, but rises to 67 μm² per μm³ by 5 eV. The sphere's plasmon needs ε₁ near −3.5 and a small ε₂.", "From 5.81 eV to 6.74 eV, ε₁ is negative for one polarisation and positive for another, and that is the widest of several such stretches. But to count as hyperbolic it has to be larger in size than ε₂ in both, and no such range is 0.05 eV wide. Within that stretch it comes nearest at 6.14 eV, where ε is 0.33 + 4.9i along a, 0.40 + 5.0i along b and −0.42 + 5.1i along c."]}, "run_times": {"this_property": ["r²SCAN single point with independent-particle optics (11 atoms, 320 k-points, 160-point k-mesh for the optics, 189 bands, k·p interpolation between the k-points): 4.2 min on 4 vCPUs (Intel Xeon)."]}}